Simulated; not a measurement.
{"formula": "Sr5ZrTi4O15", "space_group": "P4/mmm", "property": "elastic stiffness", "method": {"name": "r²SCAN, from the stresses under small strains with the atoms relaxed, at 0 K", "program": "dft", "known_error": "In our tests of r²SCAN on semiconductors and insulators without moments, the bulk modulus was typically 6% from the measured one (167 crystals), and the shear modulus 4%, mostly too high (57)."}, "notes": ["The remaining notes are on the crystal's structure and ground state.", "The gap in r²SCAN is typically 20 to 30% too narrow, by our tests."], "caution": "Some of these results are doubtful; see the notes after them.", "values": {"bulk_modulus_GPa": null, "shear_modulus_GPa": null, "young_modulus_GPa": null, "poisson_ratio": null, "elastically_stable": null, "elastic_constants_GPa": null, "density_g_per_cm3": 5.13}, "structure": {"cell": {"a": 3.969, "c": 19.724}, "sites": [["Sr", "1a", 0, 0, 0], ["Sr", "2g", 0, 0, 0.1958], ["Sr", "2g", 0, 0, 0.3911], ["Zr", "1d", 0.5, 0.5, 0.5], ["Ti", "2h", 0.5, 0.5, 0.0982], ["Ti", "2h", 0.5, 0.5, 0.2949], ["O", "1c", 0.5, 0.5, 0], ["O", "2e", 0, 0.5, 0.5], ["O", "2h", 0.5, 0.5, 0.1962], ["O", "2h", 0.5, 0.5, 0.3923], ["O", "4i", 0, 0.5, 0.0981], ["O", "4i", 0, 0.5, 0.2947]], "relaxed_in": "r²SCAN", "starting_structure": "a calculated one from the Materials Project"}, "ground_state": {"method": "r²SCAN", "program": "dft", "energy_above_hull_meV_per_atom": 29, "magnetic_order": "none"}, "notes_on_the_results": {"notes": ["Two cells with opposite strains lie on average 0.74 meV per atom lower than they would if their stress were linear in the strain, so the stresses give no reliable elastic constants. That happens where the structure is a shallow saddle at 0 K, so that a small strain of either sign tips its atoms off their places.", "A linear fit to the stresses all the same gives, in GPa, C₁₁ = 346, C₁₂ = 127, C₁₃ = 97.5, C₃₃ = 352, C₄₄ = 105, C₆₆ = 109 (atoms relaxed under strains of about 1%, x along a and y in the plane of a and b). Hill's mean of those gives a bulk modulus of 187 GPa and a shear modulus of 112 GPa. These numbers may be far off, and don't count as results.", "The remaining notes are on the crystal's structure and ground state.", "Another structure of this formula, one from the Materials Project in space group R-3m, lies 14 meV per atom below the crystal."]}, "run_times": {"this_property": ["r²SCAN relaxation in a fixed cell for the elastic constants, 5 runs (25 atoms, 64 k-points): from 8 s (2 steps) to 46 s (12 steps) on 16 vCPUs, summing to 2.0 min."]}}